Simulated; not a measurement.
{"formula": "YIn3Se6", "space_group": "P2_1/m", "property": "refractive index and optical absorption", "method": {"name": "r²SCAN+rVV10 by independent particles, moved to HSE06's gap, without excitons, local fields, phonons or spin–orbit coupling", "program": "dft", "known_error": "In our tests on 54 crystals with direct gaps over 1.2 eV, it missed the refractive index measured below the gap by 3% on average, while Abbe numbers were about a quarter too high, and absorption near the edge was often only half the measured."}, "notes": ["The onsets share the error of HSE06's gap. In our tests on 150 semiconductors to which it gave 1 to 4 eV, HSE06 missed the measured gap by 0.3 eV on average, and was up to about 1 eV too narrow in ionic ones."], "caution": "Some of these results are doubtful; see the notes after them.", "values": {"refractive_index_at_long_wavelengths": 3.11, "electronic_permittivity": 9.65, "refractive_index_at_589_nm": 3.52, "refractive_index_at_589_nm_by_polarisation": {"at 20° from c": 3.45, "along b": 3.52, "at 42° from a": 3.59}, "birefringence_at_long_wavelengths": 0.177, "birefringence_at_589_nm": 0.146, "abbe_number": null, "onset_of_direct_absorption_at_1_per_μm_eV": 1.47, "onset_above_band_gap_eV": 0.47, "onset_of_direct_absorption_at_10_per_μm_eV": 1.83, "direct_absorption_at_589_nm_per_μm": 9.5, "efficiency_of_an_ideal_solar_cell_0.5_μm_thick_by_direct_absorption_percent": 20.0}, "structure": {"cell": {"a": 11.321, "b": 4.01, "c": 11.721, "beta": 112.03}, "sites": [["Y", "2e", 0.2029, 0.25, 0.0496], ["In", "2e", 0.3339, 0.25, 0.4393], ["In", "2e", 0.5966, 0.25, 0.1698], ["In", "2e", 0.9779, 0.25, 0.7046], ["Se", "2e", 0.1057, 0.25, 0.4561], ["Se", "2e", 0.237, 0.25, 0.7974], ["Se", "2e", 0.5608, 0.25, 0.3949], ["Se", "2e", 0.5906, 0.25, 0.93], ["Se", "2e", 0.759, 0.25, 0.7464], ["Se", "2e", 0.9654, 0.25, 0.1012]], "relaxed_in": "r²SCAN+rVV10", "starting_structure": "a calculated one from the Alexandria database"}, "ground_state": {"method": "r²SCAN+rVV10", "program": "dft", "energy_above_hull_meV_per_atom": 26, "magnetic_order": "none"}, "notes_on_the_results": {"notes": ["Every transition is moved up by 0.31 eV, which makes the least direct gap 1.28 eV, as in HSE06. The band gap in HSE06 is 1.00 eV, and without phonons nothing is absorbed between the two.", "The transition across r²SCAN+rVV10's least direct gap, at Γ, is allowed: its Kane energy 2|p|²/m is 1.88 eV, as a mean over polarisations.", "Some polarisation reaches 1 per μm at 1.32 eV, and at 1.76 eV all of them do, a spread of 0.43 eV. The first polarisation lies at 31° from a and the last along b, 90° apart.", "Up to 8 eV, the mean ε₂, smoothed by 0.1 eV, has a peak of 13 at 4.9 eV.", "Light of 589 nm lies above the direct gap, so the index there is the real part of a complex one, which we haven't tested and which can change fast with the wavelength. The mean index rises by 0.2247 from 656 to 486 nm, for an Abbe number of 11.2, which doesn't count, since the crystal absorbs at or near those wavelengths.", "Sunlight (AM1.5G) offers 48.2 mA/cm² above the band gap of 1.00 eV, of which a film 500 nm thick on a mirror, with no reflection at its front, absorbs 31.1 by direct transitions. With only the radiative loss of a perfect absorber with that gap, a film's efficiency would be 20.0%.", "The remaining notes are on the crystal's structure and ground state.", "At its size, the gap in r²SCAN+rVV10 is typically 20 to 40% too narrow, by our tests, and can be under half the real one."]}, "run_times": {"this_property": ["HSE06 single point with band energies (20 atoms, 48 k-points, bands at 5 k-points): 65 s on 32 vCPUs (AMD EPYC).", "r²SCAN+rVV10 single point with independent-particle optics (20 atoms, 72 k-points, 246 bands, k·p interpolation between the k-points): 89 s on 16 vCPUs (AMD EPYC).", "r²SCAN+rVV10 single point with independent-particle optics (20 atoms, 72 k-points, 1 k-point for the optics, 40 empty bands): 29 s on 16 vCPUs (AMD EPYC).", "Together these used 66 vCPU-minutes."]}}